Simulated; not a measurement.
{"formula": "ZrTi3Co4", "space_group": "P4/mmm", "property": "magnetic ground state among collinear orders", "method": {"name": "r²SCAN", "program": "dft", "known_error": "On metals of V to Ni other than oxides and halides in our tests, it told rightly whether a magnet has a net moment or is an antiferromagnet in 82 of 96, made strong magnets' net moments 14% too large on average, and gave moments to 13 of 22 that have no magnetic order. Its competing phases and elements may have used any of our builds. Put on one zero, their energies agreed within 0.13 meV per atom in nine of ten, but about one magnetic run in fifty ended in another state."}, "notes": ["The moments are spins alone, and a site's is that within a sphere whose radius is about 0.4 of its atom's shortest bond.", "A label such as Ti1 counts that element's sites, in the structure's order.", "The polarisation is averaged over about 0.1 eV.", "Moments that are too large can reverse the polarisation's sign, as they do in iron.", "r²SCAN puts the magnetic metals Cr, Fe and Co too low in energy beside many of their compounds, so one that has been made can seem unstable, most of all where that element is among its competing phases.", "In our tests r²SCAN made most magnetic metals' net moments too large, a few by over half. A weak moment can be several times too large, and even a large one may not be real."], "caution": "Some of these results are doubtful; see the notes after them.", "values": {"magnetic_order": "ferromagnetic", "kind_of_order_is_decided_in_this_method": true, "net_moment_μB_per_formula_unit": 3.7, "magnetisation_T": 0.38, "site_moments_μB": {"Zr": -0.17, "Ti1": -0.33, "Ti2": -0.23, "Ti3": -0.27, "Co": 1.43}, "spin_polarisation_at_fermi_level_percent": 60, "list_of_orders": [{"order": "parallel spins", "energy_meV_per_magnetic_atom": 0}, {"order": "spins opposed in all of the Co–Co pairs at 2.91 Å, none at 3.04 Å and none at 3.20 Å", "energy_meV_per_magnetic_atom": 19.5}, {"order": "spins opposed in none of the Co–Co pairs at 2.91 Å, none at 3.04 Å and all at 3.20 Å", "energy_meV_per_magnetic_atom": 31}, {"order": "spins opposed in none of the Co–Co pairs at 2.91 Å, 1/4 at 3.04 Å and none at 3.20 Å", "energy_meV_per_magnetic_atom": 32}]}, "structure": {"cell": {"a": 4.296, "c": 6.131}, "sites": [["Zr", "1a", 0, 0, 0], ["Ti", "1b", 0, 0, 0.5], ["Ti", "1c", 0.5, 0.5, 0], ["Ti", "1d", 0.5, 0.5, 0.5], ["Co", "4i", 0, 0.5, 0.2625]], "relaxed_in": "r²SCAN", "starting_structure": "a calculated one from the Alexandria database"}, "ground_state": {"method": "r²SCAN", "program": "dft", "energy_above_hull_meV_per_atom": 32}, "notes_on_the_results": {"notes": ["By their coarse meshes of k-points, the list's energies can be several meV off.", "The opposed moments on Ti are too small to count in the order's name, and over 0.5 μB they would make it ferrimagnetic.", "This is the lowest state found from 15 collinear starts. The list's distances and energies, per Co, are from rougher runs with fewer k-points, on the structure relaxed from parallel spins. With the two compared states relaxed and with the full k-points, the best other state lies 12.3 meV per Co higher. The best other state turns over less often than the simplest orders do, as with two layers up and two down, or unevenly, as with one spin in four. Against parallel spins, the lowest of the simplest lies at +80 meV per Co with the full k-points. The list leaves out further states, from +82 up."]}}